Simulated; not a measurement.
{"formula": "Sc5NCl8", "space_group": "C2/m", "property": "phonon spectrum", "method": {"name": "harmonic phonons by finite displacements in r²SCAN", "program": "Our DFT code for the forces and phonopy 4.13 for the interpolation, with our own scripts for the force constants and sums", "known_error": "In our tests of r²SCAN, 11 of 136 crystals with a measured structure had an imaginary mode, and in 7 crystals whose lowest mode was at 20i to 73i cm⁻¹, VASP's lay within 9 cm⁻¹ of it."}, "notes": ["The force constants are from frozen waves at 6 distinct wavevectors, on a superlattice that is at least 7 Å across.", "The electrons are smeared by 0.15 eV, which weakens any anomaly that comes from the Fermi surface.", "The zone's boundary is listed only where a wave doubles the cell.", "The k-points can move a metal's low modes far: in our tests a denser mesh raised one by half in one metal, and made a large imaginary one real in another.", "The spectrum is that of this magnetic state, and weak moments that the real metal lacks could hide an instability.", "The dispersion's lines are in the reciprocal axes of the conventional cell, and run from Γ up to the wave that doubles the primitive cell. A point with * is interpolated, which is least sure for the lowest branches, and can make a real mode imaginary. On a superlattice under 10 Å across, a low mode with * can be off by half or more, as one was in our test of HfVGe.", "A negative frequency is an imaginary one.", "Wavevectors q are in the reciprocal axes of the conventional cell.", "The remaining notes are on the crystal's structure and ground state.", "Without a U, r²SCAN can turn an insulating oxide or halide with moments into a metal.", "r²SCAN can give a metal moments that are too large, or that the real one lacks, and can choose the wrong order."], "caution": "Some of these results are doubtful; see the notes after them.", "values": {"has_imaginary_modes": true, "most_imaginary_frequency_cm-1": -226, "most_imaginary_at": "q = (1/2, 1/2, 0)", "highest_frequency_cm-1": 511, "optical_frequencies_at_gamma_cm-1": [42, 79, 100, 107, 110, 116, 128, 130, 139, 144, 144, 170, 184, 190, 195, 197, 197, 197, 200, 219, 222, 230, 238, 238, 245, 261, 267, 278, 282, 285, 288, 306, 330, 337, 342, 377, 420, 476, 511], "frequencies_at_zone_boundary_cm-1": {"q = (1/2, 1/2, 0)": [-226, 102, 103, 108, 115, 127, 134, 137, 139, 151, 153, 158, 161, 166, 171, 179, 187, 190, 206, 211, 216, 222, 226, 230, 233, 241, 247, 256, 256, 268, 271, 272, 277, 283, 295, 296, 312, 317, 338, 422, 442, 502], "q = (1/2, 1/2, 1/2)": [-226, 101, 103, 107, 116, 127, 129, 135, 141, 151, 152, 157, 159, 169, 178, 179, 186, 191, 203, 218, 218, 219, 226, 231, 231, 237, 250, 251, 257, 267, 268, 274, 277, 286, 295, 296, 312, 317, 338, 422, 442, 502], "q = (1, 0, 1/2)": [42, 43, 46, 63, 73, 87, 96, 102, 109, 131, 135, 140, 145, 155, 168, 175, 182, 195, 196, 197, 198, 200, 217, 218, 225, 234, 243, 260, 264, 267, 271, 281, 286, 287, 310, 314, 347, 348, 372, 420, 476, 511], "q = (0, 0, 1/2)": [43, 43, 50, 63, 73, 93, 97, 98, 109, 131, 137, 138, 145, 156, 164, 175, 184, 194, 195, 198, 198, 200, 218, 218, 226, 233, 243, 260, 264, 267, 271, 281, 286, 287, 311, 317, 345, 347, 372, 420, 476, 511], "q = (1, 0, 0)": [48, 51, 55, 63, 66, 88, 95, 96, 103, 130, 131, 143, 147, 149, 165, 186, 189, 194, 196, 197, 198, 201, 214, 218, 228, 240, 245, 248, 262, 267, 274, 281, 286, 287, 312, 316, 342, 352, 364, 420, 476, 511]}, "dispersion_cm-1": {"(ζ, 0, 0)": {"ζ = 0": [0, 0, 0, 42, 79, 100, 107, 110, 116, 128, 130, 139, 144, 144, 170, 184, 190, 195, 197, 197, 197, 201, 219, 222, 230, 238, 238, 245, 261, 267, 278, 282, 285, 288, 306, 330, 337, 342, 377, 420, 476, 511], "ζ = 1/2*": [31, 34, 48, 55, 70, 89, 103, 106, 109, 128, 130, 142, 145, 147, 167, 182, 193, 195, 196, 197, 199, 201, 218, 222, 229, 238, 243, 246, 261, 267, 272, 281, 286, 287, 310, 316, 344, 348, 372, 420, 476, 511], "ζ = 1": [48, 51, 55, 63, 66, 88, 95, 96, 103, 130, 131, 143, 147, 149, 165, 186, 189, 194, 196, 197, 198, 201, 214, 218, 228, 240, 245, 248, 262, 267, 274, 281, 286, 287, 312, 316, 342, 352, 364, 420, 476, 511]}, "(0, ζ, 0)": {"ζ = 0": [0, 0, 0, 42, 79, 100, 107, 110, 116, 128, 130, 139, 144, 144, 170, 184, 190, 195, 197, 197, 197, 201, 219, 222, 230, 238, 238, 245, 261, 267, 278, 282, 285, 288, 306, 330, 337, 342, 377, 420, 476, 511], "ζ = 1/2*": [-226, 102, 102, 107, 116, 127, 130, 135, 149, 151, 155, 156, 158, 166, 171, 180, 187, 188, 202, 217, 218, 221, 226, 228, 230, 239, 249, 256, 257, 267, 269, 272, 277, 285, 295, 297, 312, 317, 339, 422, 443, 502], "ζ = 1": [48, 51, 55, 63, 66, 88, 95, 96, 103, 130, 131, 143, 147, 149, 165, 186, 189, 194, 196, 197, 198, 201, 214, 218, 228, 240, 245, 248, 262, 267, 274, 281, 286, 287, 312, 316, 342, 352, 364, 420, 476, 511]}, "(0, 0, ζ)": {"ζ = 0": [0, 0, 0, 42, 79, 100, 107, 110, 116, 128, 130, 139, 144, 144, 170, 184, 190, 195, 197, 197, 197, 201, 219, 222, 230, 238, 238, 245, 261, 267, 278, 282, 285, 288, 306, 330, 337, 342, 377, 420, 476, 511], "ζ = 1/4*": [26, 28, 45, 47, 73, 97, 104, 108, 109, 131, 132, 140, 144, 146, 167, 183, 188, 194, 195, 196, 199, 200, 219, 221, 224, 235, 240, 256, 262, 267, 275, 281, 286, 287, 308, 323, 340, 346, 375, 420, 476, 511], "ζ = 1/2": [43, 43, 50, 63, 73, 93, 97, 98, 109, 131, 137, 138, 145, 156, 164, 175, 184, 194, 195, 198, 198, 200, 218, 218, 226, 233, 243, 260, 264, 267, 271, 281, 286, 287, 311, 317, 345, 347, 372, 420, 476, 511]}}, "density_of_states": {"bin_width_cm-1": 40, "percent_of_modes": [1, 4, 11, 14, 15, 17, 12, 11, 5, 1, 2, 2, 2], "percent_imaginary": 1.9}, "mean_frequency_cm-1": null, "zero_point_energy_meV_per_atom": null, "vibrational_entropy_J_per_K_mol_atoms": null, "isochoric_heat_capacity_J_per_K_mol_atoms": null}, "structure": {"cell": {"a": 17.919, "b": 3.509, "c": 12.024, "beta": 130.04}, "sites": [["Sc", "2a", 0, 0, 0], ["Sc", "4i", 0.1572, 0, 0.6682], ["Sc", "4i", 0.4897, 0, 0.6114], ["N", "2c", 0, 0, 0.5], ["Cl", "4i", 0.0258, 0, 0.2354], ["Cl", "4i", 0.303, 0, 0.4394], ["Cl", "4i", 0.3287, 0, 0.1662], ["Cl", "4i", 0.3679, 0, 0.8929]], "relaxed_in": "r²SCAN", "starting_structure": "a calculated one from the Materials Project"}, "ground_state": {"method": "r²SCAN", "program": "our DFT code", "energy_above_hull_meV_per_atom": 1, "magnetic_order": "ferromagnetic"}, "notes_on_the_results": {"notes": ["The imaginary modes weren't calculated again with more k-points, although too few can make one where the bands are steep.", "There are imaginary modes at 2 of the 6 wavevectors that were calculated. The lowest calculated mode is 226i cm⁻¹ at q = (1/2, 1/2, 0). It has 79% of its kinetic energy on Sc and 21% on Cl. Sc moves furthest. So in r²SCAN the crystal would distort at 0 K, but that functional can invent such a mode in a magnetic metal. In our test it gave a stable ferromagnet (hcp Co) a mode of about 250i cm⁻¹ in two codes, where PBEsol has a real one at 266 cm⁻¹.", "The sums over the modes don't count as values, since they need every mode to be real. With every imaginary mode, which is 1.9% of all, taken as a real one of the same size, the sums over the zone give a mean frequency of 221 cm⁻¹, a zero-point energy of 41.1 meV per atom, and at 298 K an entropy of 27.5 and a heat capacity of 22.4 J/(K·mol of atoms). The lowest gap in the spectrum runs from 377 to 420 cm⁻¹.", "It's calculated as a metal, without LO–TO splitting, so if the real crystal has a gap, the top of each band of modes may be too low.", "The forces are those of its calculated ferromagnetic order at 0 K."]}, "run_times": {"this_property": ["Our DFT code, r²SCAN single point, 124 runs (spin-polarised): from 24 s (14 atoms, 192 k-points) to 2.5 min (28 atoms, 96 k-points) on 16 vCPUs, summing to 3.3 h.", "phonopy, phonon spectrum and thermal properties from given force constants (14 atoms): 2 s on 4 vCPUs (Intel Xeon).", "phonopy, phonon density of states from given force constants (14 atoms): 2 s on 4 vCPUs (Intel Xeon).", "phonopy, phonon dispersion from given force constants (14 atoms): 1 s on 4 vCPUs (Intel Xeon).", "Together these used 53 vCPU-hours."]}}